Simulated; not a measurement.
{"formula": "FeSeS", "space_group": "Pmn2_1", "property": "band gap", "method": {"name": "HSE06, without phonons or spin–orbit coupling, but for the values that name the coupling", "program": "dft", "known_error": "In our tests on eight compounds of Cr, Fe, Co or Ni without moments, HSE06's gap was always wider than the measured one, by 0.5 to 2.3 eV, about as much as it lay above plain r²SCAN's."}, "notes": ["If this gap lies between the filled and the empty d levels of Fe, HSE06 may overstate it, since in pyrite it sets such levels over 1 eV farther apart than GW does (Zhang and Jiang, 2021, Front. Chem. 9, 747972).", "HSE06's band edges were sought on its k-mesh, at points where the ground state's bands lie at or near their edges, and where its own levels pointed to a narrower gap. So a place that symmetry doesn't fix is usually taken from those bands, and is only rough.", "Coordinates of k are in the reciprocal axes of the conventional cell."], "values": {"band_gap_eV": 1.77, "gap_type": "indirect", "valence_top_at": "near k = (0, 0, 0.38)", "conduction_bottom_at": "zone-boundary point k = (0, 0.5, 0)", "least_direct_gap_eV": 2.48, "least_direct_gap_at": "near k = (0, 0, 0.33)", "band_gap_with_spin_orbit_eV": 1.75}, "structure": {"cell": {"a": 3.482, "b": 5.588, "c": 4.611}, "sites": [["Fe", "2a", 0, 0.2378, 0], ["Se", "2a", 0, 0.6264, 0.201], ["S", "2a", 0, 0.8806, 0.785]], "relaxed_in": "r²SCAN", "starting_structure": "a calculated one from the Open Quantum Materials Database"}, "ground_state": {"method": "r²SCAN", "program": "dft", "energy_above_hull_meV_per_atom": 32, "band_gap_eV": 1.01, "magnetic_order": "none"}, "notes_on_the_results": {"notes": ["The gap with spin–orbit coupling is HSE06's, less the 0.02 eV that the coupling takes from the gap in r²SCAN on this structure.", "The remaining notes are on the crystal's structure and ground state.", "Another structure of this formula, one from Alexandria in space group P2_1/c, lies 5 meV per atom below the crystal."]}, "run_times": {"this_property": ["HSE06 single point with band energies (6 atoms, 192 k-points, bands at 7 k-points): 35 s on 16 vCPUs (AMD EPYC).", "r²SCAN+SOC single point with band energies (6 atoms, 96 k-points, with a search for the band edges over many further k-points): 21 s on 16 vCPUs (AMD EPYC).", "Together these used 15 vCPU-minutes.", "Of these, the runs added for a study of the band edges with spin–orbit coupling (methods run: r²SCAN+SOC) used 5.6 vCPU-minutes.", "A calculation may also rest on runs that weren't added for it."]}}